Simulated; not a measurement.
{"subject": "Diffusion of one In adatom on bare GaN(10-10)", "series": ["Adatoms on bare GaN(10-10), in which the adatom changes", "In adatoms on bare faces of compounds and semiconductors, in which the substrate changes"], "substrate": "The cell has Ga₄₈N₄₈ and one adatom, in 10.85 × 10.35 Å at 118°, and is 24.6 Å high. The slab was cut from the bulk crystal, with 4 bilayers and a bare, relaxed back. The lowest 2 are held. Its lattice constants are r²SCAN+rVV10's. The clean slab was relaxed in each semilocal method, also from one random shake, which found nothing lower by over 0.02 eV.", "method": {"r²SCAN+rVV10": "Plane-wave PAW in the DFT code, with a cutoff of 510 eV (the middle of a smooth one), 2 × 2 k-points centred on Γ, Gaussian smearing of 0.01 eV extrapolated to zero, and a dipole correction. Spin is collinear, with a free moment. Each site and saddle is converged to 0.03 eV/Å on DFT's own forces, and each saddle's DFT curvature along its path is negative or nearly zero, unless a doubt says otherwise. Forces had an SCF tolerance of 1e-6 eV an atom, which is looser than the default. Each energy had the default, and the program's search for lower electronic states.", "rev-vdW-DF2": "Converged in the same way in the same cell, with a cutoff of 510 eV. r²SCAN+rVV10's points didn't give its barriers, so it had a search of its own, from those paths.", "PBEsol": "Converged in the same way in the same cell, with a cutoff of 510 eV. r²SCAN+rVV10's points didn't give its barriers, so it had a search of its own, from those paths.", "HSE06+D3(BJ)": "Single points on r²SCAN+rVV10's structures, at 510 eV, with the search for lower electronic states. D3 has its published weights, under which its coefficients can jump along a path, so the barriers are HSE06's without it. Only each route's highest saddle was repeated.", "search": "The learned potential PET-MAD-S v1.6.0, corrected to this case's 105 r²SCAN+rVV10 points, proposed the structures. From 18 unlike places it found 3 sites and traced 5 paths between sites. Exchange with the surface's atoms isn't covered. Every energy here is DFT's, but which sites a saddle joins, and the stability of each point in other directions, rest on that corrected potential. Routes that stop at a minimum beneath the surface weren't sought.", "left_out": "The energies have no zero-point or thermal part, and no spin–orbit coupling. The cell is neutral, and the surface has no defects but those named."}, "known_errors": ["Against 87 measured barriers on flat faces, mostly of metals, r²SCAN+rVV10's median error is 26% (0.08 eV), more often too high than too low, which misses our mark of 20%. Between cases that share an adatom or a substrate and differ by over 0.1 eV, it has the right order in 169 of 186 pairs, with a mean error of 47% of the mean difference. The measurements have errors too, and those of different laboratories sometimes differ severalfold. Only 9 of them aren't on metals (Ge(001), Si(001), TiO2(110), graphene), and there the median error is 31% (0.09 eV), or 26% in PBEsol.", "Against 26 measured adsorption energies of metal atoms, nearly all on metals, r²SCAN+rVV10's median error is 26% (0.53 eV; always guessing the measured median gives 15%), and it binds too strongly in 21. That misses our mark of 10%.", "A harder search from other starts, begun on another potential, was made for 19 random cases of this sort (4 slower ones, on the less symmetric faces above all, had not ended, and may do worse). It changed 1 of 18 barriers by over 0.03 eV (+0.12 eV), and 3 more had a value in only one of the searches. Rearranged structures are only met by chance, and it met one over 0.1 eV below the usual search's lowest in 4 of those cases. In one its lowest site was 0.1 eV (3%) lower.", "Thicker or wider slabs of this sort weren't tried with an adatom."], "meanings": "An adsorption energy is from the clean slab and the free atom, and is negative where the atom binds. A barrier for hopping is the highest saddle on the lowest route that was found from the adatom's lowest site to a copy of it, less that site's energy. A structure counts as rearranged, and not as a site, if an atom of the slab has left its place, or if the adatom lies over 2 Å below where it would touch the slab from above (by covalent radii).", "doubts": ["Some of these results are doubtful; see the notes after them."], "energies_eV": {"barrier for hopping, in the easiest direction": {"r²SCAN+rVV10": 0.32, "rev-vdW-DF2": 0.18, "PBEsol": 0.205, "HSE06": 0.355}, "barrier for hopping, in any other direction": {"r²SCAN+rVV10": 0.949, "rev-vdW-DF2": 0.826, "PBEsol": 0.816, "HSE06": 0.843}, "adsorption energy": {"r²SCAN+rVV10": -2.321, "rev-vdW-DF2": -2.147, "PBEsol": -2.144, "HSE06+D3(BJ)": -2.293}}, "agreement_between_methods": ["The barrier for hopping spans 0.175 eV among these 4 methods, or 66% of their mean size.", "The adsorption energy spans 0.177 eV among these 4 methods, or 8% of their mean size.", "They agree on the sign of each energy that more than one of them gives."], "rates_per_second": {"about": "At 25, 100, 250 and 400 °C, for crossing one copy of that saddle from the site that its barrier counts from, by transition-state theory with no tunnelling or recrossing. The prefactors haven't been checked against measurements, and an error of 0.1 eV in a barrier changes a rate 49-fold at 25 °C and 5.6-fold at 400 °C.", "hopping, in the easiest direction": {"prefactor": "6.2e12, 7.8e12, 1.1e13, 1.4e13 (assumed to be kT/h, so these rates may be tenfold off or more)", "r²SCAN+rVV10": "2.4e7, 3.7e8, 9.0e9, 5.6e10", "rev-vdW-DF2": "5.6e9, 2.9e10, 2.0e11, 6.3e11", "PBEsol": "2.1e9, 1.3e10, 1.2e11, 4.1e11", "HSE06": "6.2e6, 1.2e8, 4.1e9, 3.1e10", "fastest_over_slowest": "9.1e2, 2.3e2, 49, 20"}, "hopping, in any other direction": {"prefactor": "6.2e12, 7.8e12, 1.1e13, 1.4e13 (assumed to be kT/h, so these rates may be tenfold off or more)", "r²SCAN+rVV10": "5.6e-4, 1.2e0, 7.9e3, 1.1e6", "rev-vdW-DF2": "6.8e-2, 5.4e1, 1.2e5, 9.2e6", "PBEsol": "1.0e-1, 7.4e1, 1.5e5, 1.1e7", "HSE06": "3.5e-2, 3.2e1, 8.2e4, 6.8e6", "fastest_over_slowest": "1.8e2, 63, 19, 9.9"}}, "routes_in_r²SCAN+rVV10": {"barrier for hopping, in the easiest direction": "The route runs along [1-210]. On the corrected potential the route has 5 moves, of 1.2, 1.0, 1.3, 0.9 and 1.2 Å, and advances by (-2.8, -1.5) Å. At its highest saddle it is mostly the surface's atoms that move.", "barrier for hopping, in any other direction": "The route runs across [1-210]. On the corrected potential the route has 2 moves, of 4.0 and 1.2 Å, and advances by (-2.5, 4.5) Å."}, "sites_and_saddles_in_r²SCAN+rVV10": {"lowest site": {"nearest_neighbours_A": "1 N at 2.30, 1 Ga at 2.91, 2 Ga at 3.34", "height_over_the_clean_slab's_outermost_atom_A": 2.03, "most_displaced_atom_of_the_slab": "Ga, by 0.35 Å", "adatom's_Bader_charge_e": 0.46, "adatom's_Hirshfeld_moment_muB": 0.43, "cell's_moment_muB": 1.0, "highest_filled_and_lowest_empty_level_at_the_sampled_k_points_from_the_vacuum_eV": {"r²SCAN+rVV10": [-4.47, -3.75], "HSE06+D3(BJ)": [-4.58, -3.34]}, "atoms_around_the_adatom_A": "In 0.00 0.00 0.00; N 0.54 -0.99 -2.01; Ga -1.04 1.92 -1.93; Ga 1.65 0.35 -2.89; Ga -1.19 -1.19 -2.89; N 0.69 2.03 -2.92; N -2.08 0.52 -2.92; Ga 1.41 -2.60 -2.29; N 3.31 0.52 -2.01; N -2.24 -2.49 -2.01"}, "saddle of the hop in the easiest direction": {"energy_over_the_lowest_site_eV": 0.32, "nearest_neighbours_A": "2 N at 2.54, 1 Ga at 3.05, 2 Ga at 3.22", "height_over_the_clean_slab's_outermost_atom_A": 2.04, "most_displaced_atom_of_the_slab": "Ga, by 0.18 Å", "adatom's_Bader_charge_e": 0.45, "adatom's_Hirshfeld_moment_muB": 0.27, "cell's_moment_muB": 1.0, "highest_filled_and_lowest_empty_level_at_the_sampled_k_points_from_the_vacuum_eV": {"r²SCAN+rVV10": [-4.26, -3.93], "HSE06+D3(BJ)": [-4.23, -3.54]}, "adatom's_rough_share_of_the_motion_along_the_path": 0.11, "atoms_around_the_adatom_A": "In 0.00 0.00 0.00; N -1.35 -0.72 -2.03; N 1.34 0.74 -2.03; Ga -0.30 0.55 -2.99; Ga -0.46 -2.36 -2.14; Ga 2.24 -0.90 -2.14; N -1.22 2.26 -2.95; N 1.25 -2.29 -3.00"}, "saddle of the hop in another direction": {"energy_over_the_lowest_site_eV": 0.949, "nearest_neighbours_A": "1 Ga at 2.77", "height_over_the_clean_slab's_outermost_atom_A": 2.68, "most_displaced_atom_of_the_slab": "Ga, by 0.19 Å", "adatom's_Bader_charge_e": 0.4, "adatom's_Hirshfeld_moment_muB": 0.51, "cell's_moment_muB": 1.0, "highest_filled_and_lowest_empty_level_at_the_sampled_k_points_from_the_vacuum_eV": {"r²SCAN+rVV10": [-4.21, -3.26], "HSE06+D3(BJ)": [-4.38, -2.95]}, "adatom's_rough_share_of_the_motion_along_the_path": 0.98, "atoms_around_the_adatom_A": "In 0.00 0.00 0.00; Ga -0.17 0.31 -2.75; N -1.06 1.95 -2.67; N 1.58 0.42 -3.58; N -1.21 -1.10 -3.58; N 1.40 -2.59 -2.65"}, "other site 1": {"energy_over_the_lowest_site_eV": 0.178, "nearest_neighbours_A": "1 N at 2.31, 1 Ga at 2.95, 1 N at 3.08, 1 Ga at 3.19", "height_over_the_clean_slab's_outermost_atom_A": 2.13, "most_displaced_atom_of_the_slab": "Ga, by 0.33 Å", "adatom's_Bader_charge_e": 0.51, "adatom's_Hirshfeld_moment_muB": 0.24, "cell's_moment_muB": 1.0, "highest_filled_and_lowest_empty_level_at_the_sampled_k_points_from_the_vacuum_eV": {"r²SCAN+rVV10": [-4.52, -3.82]}, "atoms_around_the_adatom_A": "In 0.00 0.00 0.00; N -0.76 -0.38 -2.15; Ga 0.15 -2.09 -2.08; N 1.98 1.08 -2.10; Ga 0.33 0.89 -3.04; Ga 2.86 -0.50 -2.40; Ga -2.46 -0.63 -2.95; N -0.60 2.60 -3.03; N 1.85 -1.94 -3.04"}}, "in_the_other_searches": {"rev-vdW-DF2": {"lowest site": {"nearest_neighbours_A": "1 N at 2.34, 1 Ga at 2.99, 2 Ga at 3.42", "size_of_the_adatom's_moment_muB": 0.39}, "saddle of the easiest hop": {"nearest_neighbours_A": "2 N at 2.57, 1 Ga at 3.02", "size_of_the_adatom's_moment_muB": 0.17}}, "PBEsol": {"lowest site": {"nearest_neighbours_A": "1 N at 2.31, 1 Ga at 2.92, 2 Ga at 3.35", "size_of_the_adatom's_moment_muB": 0.42}, "saddle of the easiest hop": {"nearest_neighbours_A": "2 N at 2.53, 1 Ga at 2.95", "size_of_the_adatom's_moment_muB": 0.18}}}, "clean_surface": {"band_edges_on_a_Γ_centred_2x2_mesh_from_the_vacuum_eV": {"r²SCAN+rVV10": [-5.87, -3.9], "HSE06+D3(BJ)": [-6.27, -3.46]}, "the_same_at_the_k_points_of_the_adatom's_runs,_which_can_miss_the_edges": {"r²SCAN+rVV10": [-5.87, -3.91], "HSE06+D3(BJ)": [-6.27, -3.46]}}, "free_atom": {"moment_muB": {"r²SCAN+rVV10": 1.0, "rev-vdW-DF2": 1.0, "PBEsol": 1.0, "HSE06+D3(BJ)": 1.0}}, "notes_on_the_results": {"doubts": ["The search in r²SCAN+rVV10 ended with a site or path that DFT hadn't converged and that might change a barrier.", "The separate search in rev-vdW-DF2 and PBEsol gave a lower barrier for hopping in the easiest direction. Its saddle isn't quite r²SCAN+rVV10's, so the difference may be a missed path's, and not the functional's.", "For the lowest site, the program warned in HSE06+D3(BJ) that D3's coefficients switch near this geometry, which affects the adsorption energy."]}, "run_times": ["r²SCAN+rVV10 relaxation of a clean slab (96 atoms): 100 s on 16 vCPUs (AMD EPYC).", "search for sites and paths on the learned potential PET-MAD-S v1.6.0 (97 atoms): 267 s on 8 vCPUs (AMD EPYC).", "r²SCAN+rVV10 single points that steer the search in the DFT code, 14 runs (97 atoms): 34 to 295 s each on 16 vCPUs (AMD EPYC, Intel Xeon).", "search for sites and paths on the learned potential PET-MAD-S v1.6.0, corrected to the DFT points so far, 14 runs (97 atoms): 175 to 1,426 s each on 8 vCPUs (AMD EPYC, Intel Xeon).", "r²SCAN+rVV10 points that settle a minimum, and its search for lower states, in the DFT code, 2 runs (97 atoms): 665 to 1,235 s each on 16 vCPUs (AMD EPYC, Intel Xeon).", "r²SCAN+rVV10 points that settle a saddle, and its search for lower states, in the DFT code, 8 runs (97 atoms): 134 to 3,756 s each on 16 vCPUs (AMD EPYC, Intel Xeon).", "r²SCAN+rVV10 single point of a clean slab, with the search for lower states, in the DFT code (96 atoms): 75 s on 16 vCPUs (AMD EPYC).", "r²SCAN+rVV10 states of a free atom in the DFT code (1 atoms): 201 s on 8 vCPUs (AMD EPYC).", "r²SCAN+rVV10 single point of a clean slab, for its band edges, in the DFT code (96 atoms): 11 s on one H200.", "r²SCAN+rVV10 single points for the adatom's vibrations in the DFT code, 2 runs (97 atoms): 386 to 390 s each on 16 vCPUs (Intel Xeon).", "rev-vdW-DF2 relaxation of a clean slab, 2 runs (96 atoms): 28 to 140 s each on 16 vCPUs (AMD EPYC).", "rev-vdW-DF2 single point of a clean slab, with the search for lower states, in the DFT code (96 atoms): 91 s on 16 vCPUs (AMD EPYC).", "rev-vdW-DF2 states of a free atom in the DFT code (1 atoms): 142 s on 8 vCPUs (AMD EPYC).", "rev-vdW-DF2 points that settle a minimum, and its search for lower states, in the DFT code, 2 runs (97 atoms): 262 to 508 s each on 16 vCPUs (AMD EPYC).", "rev-vdW-DF2 points that settle a saddle, and its search for lower states, in the DFT code, 7 runs (97 atoms): 206 to 604 s each on 16 vCPUs (AMD EPYC, Intel Xeon).", "rev-vdW-DF2 single points that steer the search in the DFT code, 6 runs (97 atoms): 93 to 188 s each on 16 vCPUs (AMD EPYC 9755, Intel Xeon, Intel Xeon 6975P-C).", "PBEsol relaxation of a clean slab, 2 runs (96 atoms): 22 to 100 s each on 16 vCPUs (AMD EPYC).", "PBEsol single point of a clean slab, with the search for lower states, in the DFT code (96 atoms): 62 s on 16 vCPUs (AMD EPYC).", "PBEsol states of a free atom in the DFT code (1 atoms): 118 s on 8 vCPUs (AMD EPYC).", "PBEsol points that settle a minimum, and its search for lower states, in the DFT code, 2 runs (97 atoms): 216 to 309 s each on 16 vCPUs (AMD EPYC, Intel Xeon).", "PBEsol points that settle a saddle, and its search for lower states, in the DFT code, 7 runs (97 atoms): 266 to 631 s each on 16 vCPUs (AMD EPYC, Intel Xeon).", "PBEsol single points that steer the search in the DFT code, 7 runs (97 atoms): 44 to 130 s each on 16 vCPUs (AMD EPYC 9755).", "HSE06+D3(BJ) single point of a clean slab, with the search for lower states, in the DFT code (96 atoms): 38 s on one H200.", "HSE06+D3(BJ) states of a free atom in the DFT code (1 atoms): 234 s on 8 vCPUs (AMD EPYC).", "HSE06+D3(BJ) single point of a clean slab, for its band edges, in the DFT code (96 atoms): 11 s on one H200.", "HSE06+D3(BJ) single points, with the search for lower states, in the DFT code (97 atoms): 132 s on one H100."]}